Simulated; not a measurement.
{"formula": "Ba2RhN", "space_group": "P4/mmm", "property": "magnetic ground state among collinear orders", "method": {"name": "r²SCAN+rVV10", "program": "dft", "known_error": "On metals with no moment on V to Ni or in an f shell in our tests, it told rightly whether a magnet has a net moment or is an antiferromagnet in 4 of 7, gave moments to 7 of 18 that have no magnetic order, and made weak magnets' moments several times too large. Its competing phases and elements may have used any of our builds. Put on one zero, their energies agreed within 0.13 meV per atom in nine of ten, but about one magnetic run in fifty ended in another state."}, "caution": "Some of these results are doubtful; see the notes after them.", "structure": {"cell": {"a": 5.654, "c": 3.792}, "sites": [["Ba", "2e", 0, 0.5, 0.5], ["Rh", "1a", 0, 0, 0], ["N", "1b", 0, 0, 0.5]], "relaxed_in": "r²SCAN+rVV10", "starting_structure": "a calculated one from the Alexandria database"}, "values": {"magnetic_order": "ferromagnetic", "kind_of_order_is_decided_in_this_method": false, "net_moment_μB_per_formula_unit": 0.49, "magnetisation_T": 0.047, "spin_polarisation_at_fermi_level_percent": -24, "list_of_orders": [{"order": "parallel spins", "energy_meV_per_magnetic_atom": 0}, {"order": "no moments", "energy_meV_per_magnetic_atom": 10.3}]}, "ground_state": {"method": "r²SCAN+rVV10", "program": "dft", "energy_above_hull_meV_per_atom": 5}, "notes_on_the_results": {"notes": ["By their coarse meshes of k-points, the list's energies can be several meV off.", "The polarisation is averaged over about 0.1 eV, and is negative since it favours the minority spin.", "The magnetic order is undecided, since no order with opposed spins was tried. The values are for parallel spins. The pairs that N bridges at over 140° are Rh–N–Rh at 3.79 Å (180°). The moment lies between the atoms. DFT often gives a metal weak moments that the real one lacks, so this one's may not be real.", "This is the lowest state found from two collinear starts. The list's distances and energies, per Rh, are from rougher runs with fewer k-points, on the structure relaxed from parallel spins. With the two compared states relaxed and with the full k-points, the best other state lies 13.1 meV per Rh higher. Most of the moment lies outside the spheres of the atoms that count as magnetic, so these energies aren't couplings between those atoms' spins."]}}